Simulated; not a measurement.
{"formula": "BiMg2O2(PO4)", "space_group": "Pnma", "property": "point defect", "of": {"defect": "Li on Mg's site", "site": ["Mg", "4c", 0.4058, 0.25, 0.7984]}, "method": {"name": "DD-RSH-CAM supercell at one k-point, with the atoms held where r²SCAN left them after a search in PBEsol, and corrected for its size", "program": "VASP 6.6.1, with our DFT code for the band gap and the permittivities, and pydefect 0.10.1 for the correction", "known_error": "Four deep acceptors' levels were 0.4 to 1.2 eV deeper than measured."}, "notes": ["Charges from +1 to −1 were calculated, in a supercell of 80 atoms whose images lie 9.4 Å apart. There, at one mean-value k-point, away from Γ, VASP relaxed nine defect structures with PBEsol, and then, with r²SCAN, the best at each charge that the defect held. A relaxation stops, often at its first step in the second functional, once it is predicted to gain under 4 meV more in the first or 8 meV in the second, and that gain is counted. One that runs out of steps may have up to 50 meV left. The size correction (after Kumagai and Oba) uses a static permittivity of 7.6 to 16.2 by axis. Of two sites it is on the one that is lowest at a charge of −1, by 0.13 eV in PBEsol. Its other charges were started only there, and on another site its levels may differ.", "Only the nearest neighbours are listed, so longer bonds may be left out.", "In our tests on nine oxides of Zn, Cd or main-group metals, DD-RSH-CAM's gap was always wider than the measured one, by 0.7 eV on average. So this gap may be too wide, and levels may lie nearer one edge or both than is given.", "The remaining notes are on the crystal's structure and ground state.", "With spin–orbit coupling a gap in r²SCAN is usually too narrow, so it needn't be nearer the real one than the gap without."], "caution": "Some of these results are doubtful; see the notes after them.", "structure": {"cell": {"a": 11.901, "b": 5.286, "c": 7.808}, "sites": [["Bi", "4c", 0.0971, 0.25, 0.0088], ["Mg", "4c", 0.4011, 0.25, 0.1906], ["Mg", "4c", 0.4058, 0.25, 0.7984], ["P", "4c", 0.1983, 0.25, 0.4823], ["O", "4c", 0.2551, 0.25, 0.3068], ["O", "4c", 0.284, 0.25, 0.6274], ["O", "8d", 0.0045, 0.5019, 0.8281], ["O", "8d", 0.1245, 0.0077, 0.4946]], "relaxed_in": "r²SCAN", "starting_structure": "a calculated one from the Materials Project"}, "values": {"host_band_gap_eV": 6.56, "stable_charges": [0, -1], "further_charges_may_be_stable": true, "transition_levels": [{"charges": "0/-1", "above_valence_band_eV": 1.63, "below_conduction_band_eV": 4.92}]}, "ground_state": {"method": "r²SCAN", "program": "our DFT code", "energy_above_hull_meV_per_atom": 0, "magnetic_order": "none"}, "notes_on_the_results": {"notes": ["VASP then ran DD-RSH-CAM on three of the defect's structures and on the perfect cell, with the atoms held. Those are the states that were stable in r²SCAN or might become so, and the hybrid hasn't tested any other charge. The valence-band top is the perfect cell's highest level, moved by r²SCAN's step from its k-point to the true top, and the gap of 6.6 eV is DD-RSH-CAM's by our DFT code. These values leave out spin–orbit coupling, which narrows the ground state's gap by 0.45 eV. DD-RSH-CAM's share of exact exchange falls from 100% at short range to 30% at long range, which is the inverse of the crystal's electronic permittivity, and is half way between at 0.3 Å.", "As the Fermi level rises through the gap, the defect's charge goes from 0 to −1. (0/−1) lies 1.63 eV above the valence-band top and 4.92 eV below the conduction-band bottom. No positive state was found to be stable in the gap (but no starting structure put a second hole into the first one's distortion).", "Counting from the valence-band top, the study from r²SCAN's energies, in HSE06's gap of 5.1 eV, has (0/−1) at 1.35 eV. That puts (0/−1) 3.73 eV below HSE06's conduction-band bottom. That study's energy at a charge of 0 isn't plain r²SCAN's, whose self-interaction tends to spread a carrier. The trapped hole's energy is taken from its orbital, as calculated in the same structure without that carrier.", "At a charge of −1, it has 5 O at 2.00 to 2.20 Å, where Mg had 5 O at 1.97 to 2.08 Å. At a charge of 0, with one unpaired electron and 51% of the atoms' spin on one O, it has 5 O at 1.97 to 2.22 Å, where Mg had 5 O at 1.97 to 2.08 Å.", "At a charge of 0, DD-RSH-CAM leaves a force of 0.9 eV/Å, net of any in the perfect cell, on an atom, so that state might gain up to some tenths of an eV by relaxing. With self-interaction taken out, the study in r²SCAN traps a hole 1.35 eV from the valence-band top, at a charge of 0. Methods can differ by half an eV or more on such a carrier, even on one structure.", "The remaining notes are on the crystal's structure and ground state.", "The ground state's band edges weren't searched for again with spin–orbit coupling, so its gap with that may be too wide.", "Without spin–orbit coupling, a wide gap in r²SCAN of an oxide of Bi is typically within about 10% of the measured edge of absorption."]}, "run_times": {"this_property": ["Our DFT code, r²SCAN DFPT permittivity and Born charges with their ground state (40 atoms, 24 k-points, further k-points of its own for the field's response): 60 s on 16 vCPUs (AMD EPYC).", "Our DFT code, RPA@r²SCAN dielectric matrix at one q-point with its ground state (40 atoms, 2 k-points, 2,049 empty bands, 150 eV screening cutoff): 2.9 min on 16 vCPUs (Intel Xeon).", "Our DFT code, DD-RSH-CAM single point (40 atoms, 18 k-points): 2.9 min on 16 vCPUs (Intel Xeon).", "Our DFT code, DD-RSH-CAM's screened stand-in single point with band energies (40 atoms, 18 k-points, bands at 3 k-points): 4.4 min on 16 vCPUs (Intel Xeon).", "Our DFT code, r²SCAN single point (40 atoms, 24 k-points): 18 s on 4 vCPUs (AMD EPYC).", "Our DFT code, HSE06 single point with band energies (40 atoms, 18 k-points, bands at 3 k-points): 3.0 min on 16 vCPUs (AMD EPYC).", "Our DFT code, r²SCAN single point with band energies (40 atoms, 54 k-points, bands at 4 k-points): 22 s on 16 vCPUs (Intel Xeon).", "Our DFT code, r²SCAN DFPT Γ-point phonons, permittivity and Born charges with their ground state (40 atoms, 24 k-points, further k-points of its own for the field's response): 3.3 min on 16 vCPUs (AMD EPYC).", "pydefect, finite-size charge corrections, 19 runs: 2 to 5 s each on 4 vCPUs, summing to 53 s.", "Its runs, timed or not, include those on the perfect crystal, and the semilocal search for the defect's structures."]}}